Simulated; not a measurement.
{"formula": "Ag8SiS6", "space_group": "Pna2_1", "property": "the gap and the moments in a hybrid functional", "method": {"name": "a hybrid functional, starting from the crystal as relaxed in r²SCAN", "program": "dft", "settings": {"hybrid": "B3LYP"}, "run_in": "B3LYP", "as_run": ["The DFT code calculated the crystal as relaxed in r²SCAN, with no atom moved, in B3LYP, which has 20% exact exchange at every range, with parameters fitted to molecules."], "in_general": "Bands and any moments are made self-consistent in the hybrid from the ground state's magnetic order, with atoms held and without spin–orbit coupling. The less a crystal screens, the more exact exchange it needs. In our tests against 125 nonmagnetic solids' measured gaps, HSE06 was mostly nearer where PBE0 gave under 5 eV, which averaged 0.5 too wide. PBE0 was nearer above. Beyond 6.5 eV both fell short. The DFT code gives the levels and the moments, and our own scripts find the band edges among them."}, "notes": ["The DFT code calculated the crystal as relaxed in r²SCAN, with no atom moved, in B3LYP, which has 20% exact exchange at every range, with parameters fitted to molecules."], "values": {"band_gap_by_B3LYP_in_eV": 2.03}, "structure": {"cell": {"a": 15.084, "b": 7.463, "c": 10.571}, "sites": [["Ag", "4a", 0.0125, 0.0155, 0], ["Ag", "4a", 0.0611, 0.2333, 0.2249], ["Ag", "4a", 0.0684, 0.5717, 0.9063], ["Ag", "4a", 0.0888, 0.607, 0.5813], ["Ag", "4a", 0.1325, 0.2682, 0.7569], ["Ag", "4a", 0.2243, 1.0028, 0.9708], ["Ag", "4a", 0.2308, 0.8765, 0.5767], ["Ag", "4a", 0.2404, 0.6299, 0.7915], ["Si", "4a", 0.1233, 0.732, 0.2378], ["S", "4a", 0.0075, 0.7275, 0.1214], ["S", "4a", 0.1137, 0.8259, 0.7559], ["S", "4a", 0.1214, 0.502, 0.3589], ["S", "4a", 0.1204, 0.269, -0.0058], ["S", "4a", 0.1275, 0.9642, 0.3579], ["S", "4a", 0.236, 0.728, 0.1166]], "relaxed_in": "r²SCAN", "starting_structure": "a measured one from the Crystallography Open Database"}, "notes_on_the_results": {"notes": ["Band gap (B3LYP): 2.03 eV, direct, at Γ. r²SCAN's own gap is 1.08 eV, and direct."]}, "run_times": {"this_calculation": ["B3LYP single point with band energies (60 atoms, 4 k-points, bands at 1 k-point): 2.1 min on 32 vCPUs (AMD EPYC)."]}}